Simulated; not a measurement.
{"formula": "SrRuO3", "space_group": "Cmmm", "property": "band gap", "method": {"name": "HSE06, without phonons or spin–orbit coupling", "program": "dft", "known_error": "In our tests HSE06 left no gap in two magnets that are measured to have one of about 1 eV or more."}, "notes": ["The calculation keeps the crystal's symmetry, so it could miss a gap that needs orbitals or charges to order, or atoms to pair.", "Spin–orbit coupling, which is left out, can open a gap in a partly filled 4d or 5d shell.", "An atomic sphere holds only a third to three quarters of a 4d or 5d ion's spin.", "The remaining notes are on the crystal's structure and ground state.", "Without a U, r²SCAN can turn an insulating oxide or halide with moments into a metal.", "r²SCAN can give a metal moments that are too large, or that the real one lacks, and can choose the wrong order."], "caution": "The crystal's structure or ground state is in some doubt; see the notes after the results.", "values": {"band_gap_eV": 0.0, "sizes_of_the_largest_moments_within_atomic_spheres_μB": {"Ru": 0.74, "O": 0.24}}, "measured": ["Measured on SrRuO3 (Pnma): band gap 0 eV (a metal, no gap).", "Measured on SrRuO3 (Pnma): ordered moment 1.4 μB (for Ru, neutron powder diffraction)."], "structure": {"cell": {"a": 5.561, "b": 11.157, "c": 3.88}, "sites": [["Sr", "4i", 0, 0.1479, 0], ["Ru", "4j", 0, 0.3881, 0.5], ["O", "4f", 0.25, 0.25, 0.5], ["O", "4h", 0.2266, 0, 0.5], ["O", "4i", 0, 0.3728, 0]], "relaxed_in": "r²SCAN", "starting_structure": "a calculated one from the Alexandria database"}, "ground_state": {"method": "r²SCAN", "program": "dft", "energy_above_hull_meV_per_atom": 96, "band_gap_eV": 0.0, "magnetic_order": "antiferromagnetic"}, "notes_on_the_results": {"notes": ["The remaining notes are on the crystal's structure and ground state.", "The crystal lies 96 meV per atom above another structure of this formula, one from the Materials Project in space group Pnma.", "The ground state leaves out spin–orbit coupling, which is strong on Ru, and can change or remove the moments, and with them the order and any gap."]}, "run_times": {"this_property": ["HSE06 single point with band energies, 2 runs (20 atoms, 64 k-points, bands at 2 k-points, spin-polarised): 48 to 70 s each on 16 vCPUs (AMD EPYC).", "PBEsol+U single point, 3 runs (20 atoms, 18 k-points, spin-polarised): 19 s to 2.5 min each on 4 vCPUs (AMD EPYC), summing to 3.2 min.", "PBEsol+U search for the lowest filling of the orbitals (20 atoms, 18 k-points, spin-polarised, light settings): 6.9 min on 4 vCPUs (AMD EPYC).", "PBEsol+U single point, 3 runs (20 atoms, 18 k-points, spin-polarised): 9 to 16 s each on 4 vCPUs (AMD EPYC), summing to 36 s.", "Together these used 74 vCPU-minutes."]}}